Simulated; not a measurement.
{"formula": "Ag3(AsO4)2", "space_group": "P2_1/c", "property": "relaxed structure and formation energy", "method": {"name": "r²SCAN", "program": "dft", "known_error": "On oxides and halides in our tests, it missed measured formation enthalpies by 0.07 eV per atom and volumes by 1% on average. Its competing phases and elements may have used any of our builds. Put on one zero, their energies agreed within 0.13 meV per atom in nine of ten, but about one magnetic run in fifty ended in another state."}, "notes": ["The hull is built from a list of measured and predicted phases of these elements, in the same method. Most of those were relaxed by a learned potential and then loosely by DFT, which in a few left the potential's cell as it was.", "In our tests the cohesive energies of 22 transition metals missed by 0.4 eV per atom on average, and a compound carries its elements' errors in proportion.", "A label such as Ag1 counts that element's sites, in the structure's order.", "The formation energy is relative to fcc Ag, black As (not its usual form) and O₂ molecules.", "r²SCAN can choose the wrong magnetic order, or give one to a crystal that really has none."], "caution": "Some of these results are doubtful; see the notes after them.", "values": {"formation_energy_eV_per_atom": -0.771, "energy_above_hull_meV_per_atom": 40, "cohesive_energy_eV_per_atom": 3.62, "band_gap_eV": 0.44, "gap_is_direct": false, "least_direct_gap_eV": 0.45, "density_g_per_cm3": 5.67, "volume_Å3_per_atom": 13.56, "magnetic_order": "ferrimagnetic", "kind_of_order_is_decided_in_this_method": true, "net_moment_μB_per_formula_unit": 1.0, "dimensions_of_bonding": 3, "is_polar": false, "nearest_neighbours_Å": {"As–O": 1.66, "Ag–O": 2.12}, "neighbours": {"Ag1": "4 O (2 at 2.12 and 2 at 2.14 Å) [AgO₄ square]", "Ag2": "5 O (4 at 2.12 to 2.25 and 1 at 2.52 Å) [distorted AgO₅ trigonal bipyramid]", "As": "4 O at 1.66 to 1.73 Å [AsO₄ tetrahedron, angles 105 to 115°]", "O1": "1 As at 1.66 Å and 1 Ag at 2.16 Å (As–O–Ag 121°)", "O2 and O3": "1 As at 1.72 to 1.73 Å and 2 Ag at 2.12 to 2.25 Å", "O4": "1 As at 1.70 Å and 2 Ag at 2.13 and 2.52 Å"}, "shortest_distances_of_other_pairs_Å": {"Ag–Ag": 3.57}, "lowest_mixture_of_other_formulas": [{"formula": "Ag2AsO4", "space_group": "Fddd", "share_of_atoms": 0.718, "formation_energy_eV_per_atom": -0.79, "structure_is_by_analogy": true}, {"formula": "AgAs2O6", "space_group": "C2/c", "share_of_atoms": 0.231, "formation_energy_eV_per_atom": -1.049, "structure_is_from": "our own calculations"}, {"formula": "O2", "space_group": "C2/m", "share_of_atoms": 0.051, "formation_energy_eV_per_atom": -0.028, "structure_is_from": "the Materials Project"}], "energy_above_that_mixture_meV_per_atom": 40}, "structure": {"cell": {"a": 5.847, "b": 11.99, "c": 5.442, "beta": 112.47}, "sites": [["Ag", "2a", 0, 0, 0], ["Ag", "4e", 0.363, 0.1538, 0.7015], ["As", "4e", 0.2492, 0.6215, 0.0967], ["O", "4e", -0.0089, 0.2061, 0.459], ["O", "4e", 0.2142, -0.0015, 0.7566], ["O", "4e", 0.2923, 0.5782, 0.816], ["O", "4e", 0.5194, 0.6781, 0.3054]], "relaxed_in": "r²SCAN", "before_relaxation": {"source": "a guess, made by putting other elements into another crystal's structure, and relaxing or resizing it with learned potentials", "space_group": "P2_1/c", "cell": {"a": 5.813, "b": 12.249, "c": 5.385, "beta": 112.08}, "sites": [["Ag", "2a", 0, 0, 0], ["Ag", "4e", 0.3755, 0.1589, 0.7364], ["As", "4e", 0.2321, 0.6168, 0.117], ["O", "4e", 0.0207, 0.1811, 0.384], ["O", "4e", 0.2371, 0.0051, 0.7872], ["O", "4e", 0.2674, 0.5866, 0.8254], ["O", "4e", 0.4985, 0.6823, 0.3142]]}}, "notes_on_the_results": {"notes": ["DFT reaches this structure both by itself and after a learned potential has taken the relaxation's first steps. No distortion of lower symmetry was looked for, except any that an order of spins or orbitals brings, so the crystal may be unstable against one.", "The crystal's relaxation moved far from the starting structure.", "Through its 4 O, Ag1 shares corners with 4 Ag (Ag–O–Ag 117 to 127°) and 4 As. Through its 5 O, Ag2 shares corners with 4 Ag (Ag–O–Ag 100 to 127°) and 5 As. Through its 4 O, As shares corners with 7 Ag.", "Another structure of this formula, one built by analogy with a form of Cu₃As₂O₈, in space group P-1, is level with the crystal, and its volume is about 3% larger.", "The band gap is indirect, from a point near k = (0.35, 0, 0.12) to a point near k = (0.41, 0, −0.13). At their nearest, the two edges' k-points lie 0.29 Å⁻¹ apart. Both edges of the gap belong to the minority spin. The least direct gap within one spin lies at a point near k = (0.35, 0, 0.09). Here k is in the reciprocal axes of the conventional cell.", "Without a U, the gap in r²SCAN of a compound with moments on an open d shell can be several times too narrow."]}, "run_times": {"relaxation_and_ground_state": ["The learned potential PET-MAD, first guess at the structure, which DFT may not use (26 atoms): 21 s on 4 vCPUs (AMD EPYC).", "r²SCAN single point, 2 runs (26 atoms, 24 k-points, spin-polarised): 41 to 78 s each on 4 vCPUs (AMD EPYC).", "r²SCAN single point, 5 runs (26 atoms, 60 k-points, spin-polarised, light settings): 34 to 54 s each on 16 vCPUs (AMD EPYC), summing to 3.5 min.", "r²SCAN relaxation, 2 runs (26 atoms, spin-polarised): 28 s (48 k-points, 8 steps) and 37 s (60 k-points, 10 steps) on 16 vCPUs (AMD EPYC).", "r²SCAN single point, 22 runs: from 8 s (26 atoms, 60 k-points, light settings) to 36 s (52 atoms, 32 k-points, spin-polarised, light settings) on 16 vCPUs (AMD EPYC), summing to 7.5 min.", "r²SCAN single point with band energies, 3 runs (26 atoms, 126 k-points, spin-polarised): from 27 s (bands at 20 k-points) to 54 s (bands at 150 k-points) on 16 vCPUs (AMD EPYC), summing to 1.9 min.", "Together these used 3.9 vCPU-hours."]}}